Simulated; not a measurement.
{"fragment": "CH3CH2OH", "formula": "C2H6O", "covered_by": "PF3*, 3 in the cell, or 3.0 a nm²", "face": "Rh(111)", "about": "Part of a network of reactions for the thermal atomic layer deposition of Rh on itself. The slab was cut from the crystal at rev-vdW-DF2's lattice (a = 3.811 Å), and is 6.6 Å thick, with its lowest 50% of atoms held. In rev-vdW-DF2's tests of this slab with Cl, CO and an adatom, a finer k-mesh than the energies' moved an energy of adsorption by up to 0.01 eV (0.6%), a wider cell (where the site was the same) by 0.04 eV (2.1%), and more held layers by 0.06 eV (3.0%), where the percentages are of those energies' mean size. The clean slab has no moment in rev-vdW-DF2, but r²SCAN+rVV10 has a magnetic state that is 3 meV an atom lower, which isn't used.", "method": "Plane-wave PAW DFT in our DFT code. rev-vdW-DF2 made the structures and vibrations, from starts that learned potentials proposed, and r²SCAN+rVV10, optB88-vdW and RPBE are single points on those structures. optB88-vdW is close kin to rev-vdW-DF2, so their agreement shows little. RPBE has no dispersion, so it binds large fragments too weakly, to the slab and to each other. A star marks what is adsorbed. Energies are electronic, with no zero-point energy unless they say so. PET-MAD ran with D3 dispersion. The slab is Rh64, with its lowest 32 atoms held, in a cell of 1.01 nm² by 25 Å, with a dipole correction. Its k-mesh is 2×2 shifted for structures and 3×3 shifted for energies, which are extrapolated from a Gaussian smearing of 0.2 eV. Each energy had a search for lower electronic states. rev-vdW-DF2's also tested for a magnet, and the other methods have spin only where it found one. In a bond or a structure the slab's atoms are marked (s) and the layer's (l), and z is from the slab's highest atom under the layer alone. Atoms count as bonded within 1.22 times the sum of their covalent radii plus 0.1 Å, and hollows of different stacking aren't told apart. Wavenumbers are with the slab held still, so by the reduced mass the stretch of a bond to one of its atoms is too low, by up to about half where that atom is much the lighter. The layer is held still too, so the stretch of a heavy atom's bond to one of its light atoms can be several times too low. The layer's copies are spectators, and whatever the equation names is added to them. Every structure has that same count, which stay whole on the slab but are arranged anew, and its energy is taken against the layer alone, as its own search arranged it, which needn't be the lowest way. What is added can squeeze the spectators into the rest of a small cell, which can cost more than on a wide face at this coverage. Only a metal atom that is added, bare or in a complex, may bond to spectators, and not if one of its ligands is their like. Any other bond to one counts as another species, and so as another step. Whether such a layer would form, or last at a process's temperature, isn't tested here.", "the_layer_alone_in_rev-vdW-DF2": {"copies_by_their_bonds": {"P to 1 Rh": 3}}, "known_errors": ["Against 9 binding energies of H, O and small molecules on Ru, Rh and Ir, derived from measurements, the mean absolute error was 0.33 eV (29% of the mean size) in rev-vdW-DF2, 0.49 (43%) in r²SCAN+rVV10, 0.33 (29%) in optB88-vdW and 0.29 (25%) in RPBE. In rev-vdW-DF2, all of them were too strong. RPBE's error is mostly that of NH₃ and two alkanes, which it binds too weakly or not at all. In rev-vdW-DF2, 7 differences between them of over 0.2 eV (0.61 on average) were 25% off, and 100% had the right sign. So rev-vdW-DF2 missed our pass mark (0.2 eV and 25%, with differences under 50% off and 85% right in sign). Trends between faces are barely tested. No measured case had a halogen, a precursor or a large ligand, or was on Mo or a compound.", "That check is of clean faces. Among spectators only two values were checked, water's binding among O on Ru and CO's barrier to burning among O on Rh (with 0.44 of a layer, against the measured 0.5), and the mean absolute error was 0.18 eV (20% of the mean size) in rev-vdW-DF2, 0.33 (37%) in r²SCAN+rVV10, 0.18 (21%) in optB88-vdW and 0.27 (30%) in RPBE. These are too few for a pass.", "A lower arrangement may exist. A fragment that is no step's reactant has seldom had such a start.", "Of 161 random states and tops on covered faces, a search twice as long from another seed found one lower by over 0.1 eV for 29 (18%), by 1.12 eV at most, and only a higher one for 25. It found one for 1 of the 2 that had none.", "In 14 random cases with no spin in the narrower cells, VASP's r²SCAN+rVV10 gave the saddles' heights over their two ends within 0.008 eV of this program's on average (1.0% of their mean size), and 0.04 eV at worst."], "search": "The learned potential PET-MAD relaxed 72 starts, and then 32 changes to the lowest. Another learned potential relaxed the lowest again. DFT relaxed 5 of the proposed structures.", "reaction": "CH3CH2OH(g) → CH3CH2OH*", "its_energy_eV": {"covered": {"rev-vdW-DF2": -0.87, "r²SCAN+rVV10": -1.08, "optB88-vdW": -0.98, "RPBE": 0.14, "range": "1.22 eV, 159% of their mean size (0.21 eV without RPBE)", "signs": "differ, but only by RPBE's"}, "clean": {"rev-vdW-DF2": -0.75, "r²SCAN+rVV10": -0.95, "optB88-vdW": -0.81, "RPBE": 0.05}}, "rise_from_the_clean_face_eV": {"rev-vdW-DF2": -0.12, "r²SCAN+rVV10": -0.13, "optB88-vdW": -0.17, "RPBE": 0.09, "range": "0.26 eV, 204% of their mean size (0.05 eV without RPBE)", "signs": "differ, but only by RPBE's"}, "in_rev-vdW-DF2": {"bonded": "O to 1 Rh", "bonded_on_the_clean_face": "O to 1 Rh", "bonds_to_the_slab_Å": {"O8–Rh(s)": [2.24]}, "own_bonds_Å": {"C1–H2": 1.1, "C1–H3": 1.1, "C1–H4": 1.11, "C1–C5": 1.51, "C5–H6": 1.1, "C5–H7": 1.1, "C5–O8": 1.47, "O8–H9": 0.98}, "bader_charge_e": 0.1, "bader_charges_e": {"C1": 0.03, "H2": 0.03, "H3": 0.03, "H4": 0.0, "C5": 0.42, "H6": 0.02, "H7": 0.03, "O8": -1.02, "H9": 0.57}, "work_function_eV": {"the_layer_alone": 5.61, "with_it": 5.04}, "wavenumbers_cm-1": "65 88 95 107 156 225 291 396 516 783 829 993 1025 1119 1216 1255 1345 1373 1420 1426 1445 2877 2904 2975 3000 3044 3550", "to_the_nearest_spectators_Å": ["H9–F(l) 2.37", "H3–F(l) 2.58", "H6–F(l) 2.65"], "structure_Å": "C1 0.00 0.00 3.30; H2 -0.48 0.75 3.95; H3 0.89 -0.39 3.81; H4 0.31 0.51 2.37; C5 -0.98 -1.11 3.00; H6 -1.88 -0.74 2.49; H7 -1.28 -1.64 3.91; O8 -0.32 -2.09 2.13; H9 -0.80 -2.94 2.21; Rh(s) -0.28 -1.87 -0.10; F(l) -2.89 -3.82 2.88; F(l) 3.26 -0.87 2.90; F(l) -2.78 1.70 3.03"}, "run_times": ["a search for a fragment's layers with the learned potential PET-MAD (96 atoms): 1,648 s on 16 vCPUs (AMD EPYC).", "anneals by molecular dynamics, and relaxations with a learned potential, and not DFT (76 atoms): 96 s on one shared H100.", "relaxations with a learned potential, and not DFT, 2 runs (76 to 85 atoms): 1 to 5 s each on one shared H100.", "rev-vdW-DF2 relaxation of a slab in our DFT code, 9 runs (76 to 85 atoms): 60 to 257 s each on 16 vCPUs (AMD EPYC, Intel Xeon).", "rev-vdW-DF2 single point on a slab in our DFT code, with a search for lower electronic states, 4 runs (76 to 85 atoms): 34 to 435 s each on 16 vCPUs (AMD EPYC).", "a search for a fragment's poses with the learned potential PET-MAD (73 atoms): 533 s on 16 vCPUs (AMD EPYC).", "a search for a fragment's poses among spectators with the learned potential PET-MAD (85 atoms): 486 s on 16 vCPUs (AMD EPYC).", "r²SCAN+rVV10 single point on a slab in our DFT code, with a search for lower electronic states, 2 runs (76 to 85 atoms): 227 to 320 s each on 16 vCPUs (AMD EPYC, Intel Xeon).", "optB88-vdW single point on a slab in our DFT code, with a search for lower electronic states, 2 runs (76 to 85 atoms): 82 to 114 s each on 16 vCPUs (AMD EPYC, Intel Xeon).", "RPBE single point on a slab in our DFT code, with a search for lower electronic states, 2 runs (76 to 85 atoms): 60 to 104 s each on 16 vCPUs (AMD EPYC, Intel Xeon).", "rev-vdW-DF2 force constants of an adsorbate by finite differences in our DFT code, 2 runs (85 atoms): 482 to 1,209 s each on 16 vCPUs (AMD EPYC, Intel Xeon)."]}